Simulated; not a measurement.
{"formula": "BaRu2Ga3", "space_group": "Cmcm", "property": "orbital make-up of the electronic states", "method": {"name": "r²SCAN, with Löwdin's projections of the states", "program": "our DFT code", "known_error": "In our tests on 61 crystals, our DFT code and VASP agreed within 0.05 eV on a centre and 1 point on a share nine times in ten, but another choice of orbitals often changes a share by 10 to 60% of itself, and typically moves a centre by 0.1 eV, or by 0.3 for an early metal's d and 0.7 for a metal's p."}, "notes": ["Our DFT code projects the states on free atoms' orbitals, made orthogonal by Löwdin's method, and our own script averages over energy, so counts and shares are approximate.", "A shell's centre is the mean energy of the middle 80% of its filled states, over all its element's atoms, and its marks are the means around their 10% and 90% points. Its count includes its share of the bonds, so a formally empty shell has one too.", "Energies are from the Fermi level, and states are counted down to −12 eV, or −17 for Ba 5p, Ga 4s and Ga 4p. A shell may have gaps between its marks, so its centre is a mean and needn't be a level. Weight in a distant band can pull a mark far out, and the centre too.", "Densities of states are of both spins, and are converged to about 5%, except beside narrow peaks and in dips. Those at the Fermi level are averaged over about 0.1 eV, so beside a steep edge they take in its tail.", "The rest of the states lies in shells that aren't named, such as most elements' outer s, or in no orbital, as between the atoms. Most metals' empty p shells aren't projected on, so their neighbours' counts and shares take in part of that weight.", "The empty d shell of Ba is projected on for the shares, and not for the counts.", "The d shell of Ba is wide enough to take in part of the neighbours' states, so its weight at the Fermi level can be too high.", "These states are calculated without spin–orbit coupling, which would split Ba 5p."], "caution": "The crystal's structure or ground state is in some doubt; see the notes after the results.", "structure": {"cell": {"a": 10.654, "b": 7.816, "c": 5.667}, "sites": [["Ba", "4c", 0, 0.1491, 0.25], ["Ru", "8e", 0.3072, 0, 0], ["Ga", "4c", 0, 0.5639, 0.25], ["Ga", "8g", 0.2061, 0.7731, 0.25]], "relaxed_in": "r²SCAN", "starting_structure": "a calculated one from the Alexandria database"}, "values": {"filled_shells": {"Ba 5p": {"electrons_per_atom": 5.9, "centre_eV": -13.67, "lower_mark_eV": -14.1, "upper_mark_eV": -12.6}, "Ru 4d": {"electrons_per_atom": 7.5, "centre_eV": -2.07, "lower_mark_eV": -4.4, "upper_mark_eV": -0.6}, "Ga 4s": {"electrons_per_atom": 1.2, "centre_eV": -6.68, "lower_mark_eV": -8.6, "upper_mark_eV": -3.2}, "Ga 4p": {"electrons_per_atom": 2.2, "centre_eV": -2.99, "lower_mark_eV": -7.6, "upper_mark_eV": -0.6}}, "states_at_the_fermi_level_per_eV_per_atom": 0.54, "mean_states_per_eV_per_atom_in_ranges_from_the_fermi_level": {"−1.5 to 0 eV": 0.84, "−0.3 to 0 eV": 0.55, "0 to 0.3 eV": 0.58, "0 to 1.5 eV": 0.49}, "shares_at_the_fermi_level_percent": {"Ru 4d": 56, "Ga 4p": 24, "Ba 5d": 13, "Ga 4s": 2, "the rest": 5}, "states_at_the_fermi_level_per_eV_per_atom_of_its_element": {"Ba 5d": 0.42, "Ru 4d": 0.91, "Ga 4s": 0.022, "Ga 4p": 0.26}}, "ground_state": {"method": "r²SCAN", "program": "our DFT code", "energy_above_hull_meV_per_atom": 37, "magnetic_order": "antiferromagnetic", "kind_of_order_is_decided_in_this_method": false}, "notes_on_the_results": {"notes": ["Within 1.5 eV of the Fermi level the density of states, per eV and atom and averaged over about 0.1 eV, is highest (1.16) at −1.25 eV. It stays above half of that from −2.33 to −0.23 eV, which reaches beyond those 1.5 eV. Within 1.5 eV of the Fermi level it is lowest (0.37) at +1.20 eV.", "The remaining notes are on the crystal's structure and ground state.", "The magnetic order is undecided, since the lowest states are too close to rank with confidence. Only some starts reach its moments, and DFT often gives such a metal moments that the real one lacks, so this one's may not be real."]}, "run_times": {"this_property": ["Our DFT code, r²SCAN single point with density of states, 2 runs (12 atoms, 6×6×6 k-mesh, 1,452-point k-mesh for the density of states, spin-polarised): 2.8 to 2.9 min each on 16 vCPUs (AMD EPYC).", "Of these, the runs added for the analysis of the shells (methods run: r²SCAN) used 44 vCPU-minutes.", "Of these, the runs added for the analysis of the Fermi level (methods run: r²SCAN) used 47 vCPU-minutes.", "A calculation may also rest on runs that weren't added for it."]}}